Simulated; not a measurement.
{"formula": "CaTaO2N", "space_group": "Pmc2_1", "property": "the gap in a hybrid made for molecules, with unscreened exchange at long range", "method": {"name": "a long-range corrected hybrid, starting from the crystal as relaxed in r²SCAN", "program": "dft", "settings": {"hybrid": "CAM-B3LYP"}, "run_in": "CAM-B3LYP", "as_run": ["The DFT code calculated the crystal as relaxed in r²SCAN, with no atom moved, in CAM-B3LYP, which has 19% exact exchange at short range and 65% at long range, with parameters fitted to molecules."], "in_general": "CAM-B3LYP (Yanai et al., 2004) and LC-ωPBE (Vydrov and Scuseria, 2006) lack a crystal's screening. Spin–orbit coupling and zero-point motion are left out. Allowing for those, in our tests CAM-B3LYP's gaps were 1 to 3 eV too wide in semiconductors and main-group oxides, and LC-ωPBE's 4 to 5, reaching 5 and 7 with partly filled d shells. CAM-B3LYP was within about 1 eV in alkali halides and alkaline-earth fluorides. The DFT code gives the levels and the moments. Our own scripts find the band edges, taking levels between the k-mesh's points from a like hybrid of shorter range.", "caveats": ["The real crystal has O and N mixed. This is an ordered model of it."]}, "notes": ["The DFT code calculated the crystal as relaxed in r²SCAN, with no atom moved, in CAM-B3LYP, which has 19% exact exchange at short range and 65% at long range, with parameters fitted to molecules."], "values": {"band_gap_by_CAM-B3LYP_in_eV": 5.5}, "structure": {"cell": {"a": 7.788, "b": 5.559, "c": 5.667}, "sites": [["Ca", "2a", 0, 0.2352, 0], ["Ca", "2b", 0.5, 0.2565, 0.0825], ["Ta", "4c", 0.2543, 0.2645, 0.5469], ["O", "2a", 0, 0.329, 0.5475], ["O", "2b", 0.5, 0.1531, 0.5026], ["O", "4c", 0.2034, 0.0378, 0.2348], ["N", "4c", 0.2953, 0.4643, 0.8154]], "relaxed_in": "r²SCAN", "starting_structure": "a calculated one from the Materials Project"}, "notes_on_the_results": {"notes": ["Band gap (CAM-B3LYP): 5.50 eV, indirect, from the zone-boundary point k = (0.5, 0, 0) to Γ. The least direct gap is 5.56 eV, at Γ. r²SCAN's own gap is 2.01 eV, and its least direct gap is 2.06 eV. Here k is in the reciprocal axes of the conventional cell."]}, "run_times": {"this_calculation": ["CAM-B3LYP single point (20 atoms, 32 k-points): 60 s on 16 vCPUs (AMD EPYC).", "The DFT code, double-range-separated hybrid single point with band energies (20 atoms, 32 k-points, bands at 1 k-point): 1.8 min on 16 vCPUs (Intel Xeon).", "Together these used 45 vCPU-minutes."]}}